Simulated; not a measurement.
{"title": "On α-AlF₃(01-12) at its sixfold site, Hhfac hands one hfac to one Al atom, and leaves with one of the surface's halogen atoms", "sort": "barrier of a ligand exchange", "process": "A model of a step in thermal atomic layer etching. Materials and reagents are varied systematically, so this pair needn't be a known or workable etch.", "equation": "F* + Hhfac → hfac* + HF", "notation": "A star marks what is bound to the surface. Each gas is the one written molecule, though some would condense or form dimers, as those of Al and Ga do strongly. hfac is hexafluoroacetylacetonate.", "surface": "α-AlF₃(01-12) at its sixfold site. The reacting atom is one of the top Al atoms, chosen for its bonds to F. It starts with 6 F as neighbours, of which 1 F is terminal. Only paths that hand the ligand to that atom were searched.", "series": [{"series": "On fluorides and fluorinated surfaces, Hhfac hands one hfac to a metal atom, and leaves with one of the surface's halogen atoms", "what_changes": "the surface", "here": "α-AlF₃(01-12) at its sixfold site"}, {"series": "On surfaces of AlF₃, Hhfac hands one hfac to a metal atom, and leaves with one of the surface's halogen atoms", "what_changes": "the face or the site", "here": "α-AlF₃(01-12) at its sixfold site"}, {"series": "On α-AlF₃(01-12) at its sixfold site, HL hands one L to one Al atom, and leaves with one of the surface's halogen atoms", "what_changes": "the ligand L", "here": "hfac"}], "method": {"slab": "The slab was cut from the crystal, at r²SCAN+rVV10's lattice, as a stoichiometric and nonpolar one whose ending the learned potential PET-MAD chose. Both its sides were relaxed in r²SCAN+rVV10 before its lowest atoms were held. For this record DFT relaxed all but the 56 held atoms of the slab's 192 (Al₄₈F₁₄₄), in a periodic cell of 13.87 by 13.87 Å at 88° (1.92 nm²) that is 27.5 Å high.", "dft": "Plane-wave PAW DFT, with a cutoff of 570 eV (around which the plane waves fade out), the Γ point alone, Gaussian smearing of 0.02 eV and a dipole correction. Each gas is one molecule in a box, at the same cutoff. Structures were converged on r²SCAN+rVV10's own forces, to 0.03 eV/Å unless a doubt says otherwise, by our optimiser, in which a learned potential only chooses the next point. Each energy is then a single point with a search for lower electronic states, magnetic ones included. The values in HSE06-D3(BJ), rev-vdW-DF2, RPBE and ωB97M-V are such single points on r²SCAN+rVV10's structures, and not those methods' own minima or saddles. RPBE has no dispersion term, so can put a state that dispersion binds, as it does a large adsorbed molecule, far too high.", "search": "Paths were searched with the potential PET-MAD (PET-MAD-S 1.6, learned from r²SCAN without spin), with D3(BJ) added. From 30 choices of reacting atoms it relaxed 224 poses with the bonds half made, tried to climb from 32 of them to saddles, and drove the bonds from 20 other starts, and found 14 paths, repeats included. The choices were of these sorts: H goes to a terminal F of the same Al atom; H goes to a bridging F of the same Al atom; H goes to a bridging F that isn't bonded to that Al atom; H goes to a terminal F that isn't bonded to that Al atom. 3 of the lowest paths were then tried in DFT. The record gives one that runs downhill from the gas if there is one, and otherwise the lowest, preferring those without side reactions. Each saddle has a negative curvature in DFT, and was followed down on both sides. A lower path, or another reaction altogether, may exist. Any barrier between the gas and the path's start wasn't searched for in DFT. Where a path's products lie above its saddle, it was ranked mostly by their energy in the potential. The potential also searched for deeper bound states, from about 30 starts in which the ligand had already passed.", "zero_point_terms": "They are harmonic, from the vibrations of 10 atoms at and around the reacting bonds, with all the others held. None is given for a value whose free molecule isn't wholly among those atoms.", "warnings": "The optimiser's points go through the program's interface for dynamics, which can warn of a trajectory's energy whenever the search jumps to an unrelated structure. A real change of electronic state at a given structure shows against its single point, and is then listed as a doubt."}, "known_errors": ["This sort missed our check against the temperatures at which chlorosilanes begin to exchange Cl for F on fluoride powders, which tests only an order. Over 14 cases, the path's highest point over the free reagent in r²SCAN+rVV10 put 16 of 22 like pairs (73%) in the measured order, where the mark was 75% and chance gives 50%. No other reagent or sort of surface was tested. Si(CH₃)₄, which doesn't react, lay above SiCl₄ on 5 of the 5 fluorides that have both values, where the mark was 5 of 6. No single step's measured barrier was found.", "A search with twice the effort and another seed led DFT to a highest saddle or a product over 0.1 eV lower in 8 of 28 repeated cases (by up to 1.19 eV), and to another sort of outcome in 3. On bare oxides alone, it found a lower one in 4 of 7. A finer k-mesh changed 14 cases' energies by 0.003 eV on average (0.4% of their mean size), and by at most 0.01.", "Molecules and crystals passed our check of the changes between like cases, against measured or tabulated enthalpies, which include the vibrations that these energies lack. r²SCAN+rVV10's mean errors, with their shares of the enthalpies' mean size, were 0.17 eV (5%) for 19 sublimations of halides, 0.10 eV (9%) for 13 gaseous dimers and adducts, 0.31 eV (33%) for 9 gas reactions that each exchange two to four F for Cl (half of it from InF₃ alone) and 0.33 eV (35%) for 4 reactions that form gaseous acetylacetonates. In the first two groups its values mostly lie above the enthalpies. On r²SCAN+rVV10's structures the four shares were 4, 8, 50 and 52% in HSE06-D3(BJ); 11, 10, 39 and 46% in rev-vdW-DF2; 43, 42, 41 and 53% in RPBE; 4, 5, 35 and 24% in ωB97M-V.", "Energies are electronic ones, extrapolated to no smearing, with no zero-point, thermal or entropy terms and no spin–orbit coupling. They hold for this slab and coverage, and the slab's size wasn't varied for this case."], "doubts": ["Some of these results are doubtful; see the notes after them."], "reacting_bonds": {"site_and_mechanism": "H goes to a terminal F of the same Al atom", "bonds_to_form": ["O206–Al18", "H193–F178"], "bonds_to_break": ["H193–O206"], "bonds_free_to_break_or_stay": ["F178–Al18"]}, "outcome": "One saddle was found on the path. Off this path, a larger rise is the leaving molecule's desorption (with any later settling of the surface), after the exchange, from the most strongly bound state that a separate search found.", "values": [{"quantity": "barrier", "definition": "The energy of the saddle less that of the adsorbed complex. The path itself starts 0.12 eV above the latter, and no barrier between those two was calculated.", "eV": {"r²SCAN+rVV10": 1.37, "HSE06-D3(BJ)": 1.58, "rev-vdW-DF2": 1.47, "RPBE": 1.97, "ωB97M-V": 1.41}, "agreement": "The slab's 4 methods with dispersion span 0.21 eV, or 15% of r²SCAN+rVV10's value.", "zero_point_term_to_add_eV": {"r²SCAN+rVV10": -0.08}}, {"quantity": "saddle's energy from the gas", "definition": "The energy of the saddle less that of the reactants apart. It's negative where the saddle lies below the gas's level.", "eV": {"r²SCAN+rVV10": -0.52, "HSE06-D3(BJ)": 0.0, "rev-vdW-DF2": -0.04, "RPBE": 1.65, "ωB97M-V": -0.37}, "agreement": "The slab's 4 methods with dispersion span 0.52 eV, or 100% of r²SCAN+rVV10's value. RPBE, without dispersion, has the opposite sign to r²SCAN+rVV10."}, {"quantity": "reverse barrier", "definition": "The energy of the saddle less that of the path's end.", "eV": {"r²SCAN+rVV10": 1.67, "HSE06-D3(BJ)": 1.83, "rev-vdW-DF2": 1.67, "RPBE": 1.9, "ωB97M-V": 1.74}, "agreement": "The slab's 4 methods with dispersion span 0.16 eV, or 10% of r²SCAN+rVV10's value.", "zero_point_term_to_add_eV": {"r²SCAN+rVV10": -0.03}}, {"quantity": "adsorption energy", "definition": "The energy of the adsorbed complex less that of the reactants apart. It's negative where the gas binds, before it reacts. Only places near the reacting sites were searched.", "eV": {"r²SCAN+rVV10": -1.89, "HSE06-D3(BJ)": -1.58, "rev-vdW-DF2": -1.52, "RPBE": -0.32, "ωB97M-V": -1.78}, "agreement": "The slab's 4 methods with dispersion agree on the sign, and span 0.37 eV, or 20% of r²SCAN+rVV10's value. RPBE, without dispersion, has the same sign as r²SCAN+rVV10."}, {"quantity": "reaction energy", "definition": "The energy of the products apart less that of the reactants apart. It's negative where the step releases energy. The surface after was relaxed from this path's end, and may not be in its lowest form.", "eV": {"r²SCAN+rVV10": -1.02, "HSE06-D3(BJ)": -0.88, "rev-vdW-DF2": -0.74, "RPBE": 0.16, "ωB97M-V": -1.03}, "agreement": "The slab's 4 methods with dispersion agree on the sign, and span 0.29 eV, or 28% of r²SCAN+rVV10's value. RPBE, without dispersion, has the opposite sign to r²SCAN+rVV10."}, {"quantity": "reaction energy before anything leaves", "definition": "The energy of the path's end less that of the reactants apart.", "eV": {"r²SCAN+rVV10": -2.19, "HSE06-D3(BJ)": -1.83, "rev-vdW-DF2": -1.71, "RPBE": -0.25, "ωB97M-V": -2.1}, "agreement": "The slab's 4 methods with dispersion agree on the sign, and span 0.48 eV, or 22% of r²SCAN+rVV10's value. RPBE, without dispersion, has the same sign as r²SCAN+rVV10."}, {"quantity": "desorption energy of what leaves", "definition": "The energy of the products apart less that of the path's end. It includes the surface's relaxation afterwards, and no barrier to it was searched for.", "eV": {"r²SCAN+rVV10": 1.17, "HSE06-D3(BJ)": 0.95, "rev-vdW-DF2": 0.97, "RPBE": 0.41, "ωB97M-V": 1.07}, "agreement": "The slab's 4 methods with dispersion agree on the sign, and span 0.22 eV, or 19% of r²SCAN+rVV10's value. RPBE, without dispersion, has the same sign as r²SCAN+rVV10.", "zero_point_term_to_add_eV": {"r²SCAN+rVV10": -0.08}}, {"quantity": "reaction energy once the surface has settled", "definition": "The same equation's energy, with the surface after in the lowest form that a separate search found for the ligand on that atom. It was relaxed by DFT, at a cutoff of 570 eV throughout, and no path to it was calculated. This record's doubts don't cover that form. r²SCAN+rVV10 chose that product, and in RPBE the path's own is lower.", "eV": {"r²SCAN+rVV10": -1.24, "rev-vdW-DF2": -0.86, "RPBE": 0.38, "HSE06-D3(BJ)": -0.94, "ωB97M-V": -1.2}, "agreement": "The slab's 4 methods with dispersion agree on the sign, and span 0.38 eV, or 31% of r²SCAN+rVV10's value. RPBE, without dispersion, has the opposite sign to r²SCAN+rVV10."}, {"quantity": "energy of the deepest bound state that a separate search found", "definition": "From the reactants apart. The potential proposed it, and DFT relaxed it. The way into it wasn't calculated. In it the exchange is done, and the molecule that is to leave is still adsorbed. It has the bonds Al16–O194 1.82, Al17–F178 1.85, Al18–O206 1.79, F178–H193 1.07 and F179–H193 1.25 Å.", "eV": {"r²SCAN+rVV10": -2.7, "HSE06-D3(BJ)": -2.33, "rev-vdW-DF2": -2.2, "RPBE": -0.76, "ωB97M-V": -2.56}, "agreement": "The slab's 4 methods with dispersion agree on the sign, and span 0.50 eV, or 19% of r²SCAN+rVV10's value. RPBE, without dispersion, has the same sign as r²SCAN+rVV10."}, {"quantity": "rise from that state", "definition": "The energy of the leaving gas and the surface after the step, less that state's. It is the leaving molecule's desorption (with any later settling of the surface), after the exchange, from the most strongly bound state that a separate search found. It matters only if the molecule reaches that state. The other values count from the path's own states.", "eV": {"r²SCAN+rVV10": 1.68, "HSE06-D3(BJ)": 1.45, "rev-vdW-DF2": 1.45, "RPBE": 0.92, "ωB97M-V": 1.52}, "agreement": "The slab's 4 methods with dispersion span 0.23 eV, or 14% of r²SCAN+rVV10's value."}], "rate_constants": {"about": "log₁₀ of rates in s⁻¹ over one saddle at one site, by harmonic transition-state theory. Each takes its method's energies, and r²SCAN+rVV10's quantum vibrations of the atoms that the zero-point terms cover, with those under 50 cm⁻¹ raised to that. The spread is that of the methods with dispersion. It isn't the whole error, since tunnelling, other paths, anharmonic motion and the other atoms' entropy are left out. None is given where a barrier is too low for the theory, or from a molecule that the method binds by under 3kT. They haven't been checked against measurements, and aren't rates of growth or etching.", "tables": [{"of": "From the adsorbed complex over the saddle. The molecule can desorb instead, so this doesn't rank gases by how readily they react.", "rates": [{"celsius": 150, "log10_per_second": {"r²SCAN+rVV10": -2.4, "HSE06-D3(BJ)": -4.9, "rev-vdW-DF2": -3.6, "RPBE": -9.5, "ωB97M-V": -2.9}, "spread_in_decades": 2.5}, {"celsius": 250, "log10_per_second": {"r²SCAN+rVV10": 0.6, "HSE06-D3(BJ)": -1.4, "rev-vdW-DF2": -0.3, "RPBE": -5.2, "ωB97M-V": 0.2}, "spread_in_decades": 2.0}, {"celsius": 350, "log10_per_second": {"r²SCAN+rVV10": 2.7, "HSE06-D3(BJ)": 1.0, "rev-vdW-DF2": 1.9, "RPBE": -2.2, "ωB97M-V": 2.4}, "spread_in_decades": 1.7}]}, {"of": "Backwards from the path's end over the saddle. The molecule can desorb instead, so this doesn't rank gases by how readily they react.", "rates": [{"celsius": 150, "log10_per_second": {"r²SCAN+rVV10": -6.1, "HSE06-D3(BJ)": -8.1, "rev-vdW-DF2": -6.1, "RPBE": -8.8, "ωB97M-V": -6.9}, "spread_in_decades": 2.0}, {"celsius": 250, "log10_per_second": {"r²SCAN+rVV10": -2.3, "HSE06-D3(BJ)": -3.9, "rev-vdW-DF2": -2.3, "RPBE": -4.5, "ωB97M-V": -3.0}, "spread_in_decades": 1.6}, {"celsius": 350, "log10_per_second": {"r²SCAN+rVV10": 0.3, "HSE06-D3(BJ)": -1.0, "rev-vdW-DF2": 0.3, "RPBE": -1.6, "ωB97M-V": -0.3}, "spread_in_decades": 1.3}]}]}, "states": {"about": "All of these are r²SCAN+rVV10's, unless a key names another method. An atom's number is its place in the cell, and a bonded neighbour is any atom within about 1.3 times the sum of the covalent radii, which at a saddle can be a mere contact. Energies count from the surface before the step, with any arriving gas far away. An imaginary wavenumber is from DFT's curvature along a direction that the optimiser's model gave, so its size is a lower limit. Stiff vibrations are the harmonic ones above 1300 cm⁻¹, of the atoms around the reacting bonds alone. A slab's gap and edges are those of the whole thin slab at its k-points, surface states and underside included, so they aren't the material's own. Where a molecule has no bound empty level, its LUMO is a state of its box. The dipole is the whole cell's, and is positive where its positive end is on top.", "in_order": [{"state": "the surface before the step", "is": "a minimum", "lengths_Å": {"F178–Al18": 1.66}, "bonded_neighbours_Å": {"Al18": "F178 1.66, F65 1.83, F117 1.84, F105 1.85, F104 1.86, F61 1.90", "F178": "Al18 1.66"}, "bader_charges_e": {"Al18": 2.66, "F178": -0.87}, "gap_eV": {"r²SCAN+rVV10": 6.76, "HSE06-D3(BJ)": 8.19}, "band_edges_from_the_vacuum_eV": {"r²SCAN+rVV10": {"highest_filled": -10.18, "lowest_empty": -3.42}, "HSE06-D3(BJ)": {"highest_filled": -11.36, "lowest_empty": -3.17}}, "dipole_e_Å": 0.0}, {"state": "the arriving gas", "is": "a molecule of C₅H₂O₂F₆", "lengths_Å": {"H193–O206": 1.01}, "stiff_vibrations_per_cm": [1419, 1541, 2887], "bonded_neighbours_Å": {"H193": "O206 1.01", "O206": "H193 1.01, C201 1.31"}, "bader_charges_e": {"H193": 0.65, "O206": -1.16}, "homo_lumo_gap_eV": {"r²SCAN+rVV10": 3.76, "HSE06-D3(BJ)": 4.67}}, {"state": "the adsorbed complex", "is": "a minimum off the path, the lowest that was found with the gas whole, which may lie at another site", "energy_eV": -1.89, "lengths_Å": {"H193–O206": 1.01, "O194–Al16": 1.87, "H193–F178": 1.53}, "stiff_vibrations_per_cm": [1448, 1510, 2977], "bonded_neighbours_Å": {"Al16": "F103 1.78, F101 1.79, F100 1.80, F104 1.82, F102 1.84, O194 1.87", "F178": "Al18 1.71", "H193": "O206 1.01", "O194": "C195 1.25, Al16 1.87", "O206": "H193 1.01, C201 1.29"}, "bader_charges_e": {"Al16": 2.66, "F178": -0.85, "H193": 0.68, "O194": -1.31, "O206": -1.19, "sum over the atoms from the gas": 0.0}, "gap_eV": {"r²SCAN+rVV10": 3.38, "HSE06-D3(BJ)": 4.26}, "dipole_e_Å": 0.78, "other_bonds_since_the_reactants": "Al16–O194 formed"}, {"state": "the path's start", "is": "a minimum", "energy_eV": -1.77, "lengths_Å": {"O206–Al18": 3.32, "H193–F178": 1.43, "H193–O206": 1.01, "F178–Al18": 1.72}, "other_bonds_since_the_reactants": "Al16–O194 and Al47–F205 formed"}, {"state": "the saddle", "is": "a saddle", "energy_eV": -0.52, "lengths_Å": {"O206–Al18": 2.31, "H193–F178": 0.98, "H193–O206": 1.46, "F178–Al18": 2.36}, "angles_deg": {"H193–O206–Al18": 77, "F178–Al18–O206": 59, "O206–H193–F178": 140, "Al18–F178–H193": 83}, "imaginary_wavenumber_per_cm": 143, "stiff_vibrations_per_cm": [1528, 2896], "bonded_neighbours_Å": {"Al18": "F104 1.75, F117 1.80, F65 1.80, F105 1.84, F61 1.85, F178 2.36, O206 2.31", "F178": "H193 0.98, Al18 2.36", "H193": "F178 0.98", "O206": "C201 1.27, Al18 2.31"}, "bader_charges_e": {"Al18": 2.67, "F178": -0.79, "H193": 0.74, "O206": -1.27}, "gap_eV": {"r²SCAN+rVV10": 3.19, "HSE06-D3(BJ)": 4.05}, "dipole_e_Å": 0.99, "other_bonds_since_the_reactants": "Al16–O194 and Al47–F205 formed"}, {"state": "the path's end", "is": "a minimum", "energy_eV": -2.19, "lengths_Å": {"O206–Al18": 1.88, "H193–F178": 1.01, "H193–O206": 1.45, "F178–Al18": 3.33}, "stiff_vibrations_per_cm": [1414, 2365], "bonded_neighbours_Å": {"Al18": "F104 1.78, F105 1.79, F61 1.82, F65 1.83, F117 1.83, O206 1.88", "F178": "H193 1.01, Al17 1.88", "H193": "F178 1.01", "O206": "C201 1.32, Al18 1.88"}, "bader_charges_e": {"Al18": 2.65, "F178": -0.79, "H193": 0.73, "O206": -1.34}, "gap_eV": {"r²SCAN+rVV10": 3.7, "HSE06-D3(BJ)": 4.64}, "dipole_e_Å": 0.94, "other_bonds_since_the_reactants": "Al16–O194 and Al17–F178 formed"}, {"state": "the surface after the step", "is": "a minimum", "lengths_Å": {"O206–Al18": 1.79}, "stiff_vibrations_per_cm": [1550], "bonded_neighbours_Å": {"Al18": "O206 1.79, F104 1.79, F105 1.82, F65 1.83, F117 1.84, F61 1.86", "O206": "C201 1.27, Al18 1.79"}, "bader_charges_e": {"Al18": 2.66, "O206": -1.36}, "gap_eV": {"r²SCAN+rVV10": 3.57, "HSE06-D3(BJ)": 4.43}, "band_edges_from_the_vacuum_eV": {"r²SCAN+rVV10": {"highest_filled": -8.33, "lowest_empty": -4.76}, "HSE06-D3(BJ)": {"highest_filled": -8.85, "lowest_empty": -4.42}}, "dipole_e_Å": 0.61, "other_bonds_since_the_reactants": "Al16–O194 formed"}, {"state": "the leaving gas", "is": "a molecule of HF", "lengths_Å": {"H193–F178": 0.92}, "stiff_vibrations_per_cm": [4093], "bonded_neighbours_Å": {"F178": "H193 0.92", "H193": "F178 0.92"}, "bader_charges_e": {"F178": -0.72, "H193": 0.72}, "homo_lumo_gap_eV": {"r²SCAN+rVV10": 9.74, "HSE06-D3(BJ)": 10.74}}]}, "structures": {"about": "Positions in Å of the reacting groups and the atoms that hold them, with the vacuum along +z. The minima and saddles are r²SCAN+rVV10's. The slab is periodic in its plane, so two bonded atoms may be printed a cell apart.", "the path's start": "Al16 11.00 3.83 14.77; Al17 7.30 0.41 14.49; Al18 10.78 0.39 14.76; Al47 14.27 0.41 14.65; F61 11.08 -0.08 13.01; F65 12.56 0.13 15.08; F104 11.18 2.08 14.31; F105 9.03 0.63 14.28; F117 10.49 -1.40 15.09; F178 10.31 0.79 16.37; H193 11.34 0.61 17.35; O194 11.51 3.32 16.55; C195 12.27 3.44 17.52; C196 12.22 4.78 18.30; F197 12.13 5.83 17.51; F198 11.11 4.72 19.06; F199 13.27 4.93 19.11; C200 13.17 2.46 18.02; C201 13.15 1.10 17.93; C202 14.48 0.37 18.00; F203 15.49 1.09 18.40; F204 14.45 -0.78 18.62; F205 14.77 0.04 16.61; O206 12.20 0.25 17.76; H207 14.07 2.89 18.45", "the saddle": "Al16 10.95 3.88 14.82; Al17 7.33 0.42 14.51; Al18 10.82 0.35 14.80; Al47 14.29 0.36 14.62; F61 11.05 -0.06 13.02; F65 12.58 -0.02 14.85; F104 11.15 2.06 14.55; F105 9.09 0.62 14.26; F117 10.49 -1.37 15.20; F178 9.34 0.72 16.61; H193 10.18 0.90 17.09; O194 11.28 3.60 16.62; C195 12.05 3.60 17.60; C196 12.18 4.93 18.37; F197 12.29 5.96 17.55; F198 11.05 5.07 19.10; F199 13.21 4.93 19.21; C200 12.77 2.49 18.08; C201 12.60 1.22 17.58; C202 13.74 0.22 17.85; F203 14.67 0.66 18.66; F204 13.31 -0.95 18.22; F205 14.46 0.01 16.59; O206 11.61 0.74 16.94; H207 13.58 2.69 18.76", "the path's end": "Al16 10.96 3.86 14.70; Al17 7.36 0.38 14.68; Al18 10.84 0.40 14.73; Al47 14.25 0.42 14.51; F61 11.15 -0.07 13.00; F65 12.59 0.11 15.15; F104 11.24 2.09 14.32; F105 9.12 0.67 14.29; F117 10.49 -1.36 15.08; F178 7.98 0.15 16.44; H193 8.96 0.38 16.58; O194 11.32 3.48 16.48; C195 11.72 3.18 17.60; C196 12.10 4.32 18.57; F197 12.16 5.48 17.95; F198 11.13 4.38 19.50; F199 13.25 4.06 19.18; C200 11.72 1.86 18.15; C201 11.03 0.81 17.63; C202 10.95 -0.51 18.40; F203 11.48 -0.43 19.62; F204 9.67 -0.87 18.52; F205 11.59 -1.46 17.71; O206 10.35 0.79 16.51; H207 12.19 1.73 19.12", "the deeper bound state": "Al16 10.98 3.84 14.73; Al17 7.36 0.36 14.69; Al18 10.85 0.40 14.80; F61 11.11 -0.07 13.03; F65 12.63 0.07 15.10; F104 11.24 2.08 14.30; F105 9.11 0.62 14.41; F117 10.52 -1.39 15.13; F178 7.68 -0.21 16.42; F179 7.10 -2.45 16.45; H193 7.42 -1.23 16.55; O194 11.34 3.52 16.48; C195 11.63 3.29 17.67; C196 12.01 4.51 18.54; F197 12.14 5.61 17.83; F198 11.02 4.70 19.44; F199 13.13 4.27 19.22; C200 11.56 2.05 18.32; C201 11.06 0.92 17.70; C202 10.99 -0.40 18.47; F203 9.73 -0.87 18.46; F204 11.76 -1.31 17.85; F205 11.39 -0.29 19.73; O206 10.60 0.85 16.52; H207 11.86 1.99 19.35"}, "notes_on_the_results": {"doubts": ["This path leaves the surface 0.22 eV above its lowest form, so its reaction energy, and any rise to its products, overstate what the exchange has to cost."]}, "run_times": ["search for a molecule's low forms with the learned potential OrbMol-v2, 2 runs (2 to 15 atoms): 16 to 82 s each on 8 vCPUs (AMD EPYC).", "search for the step's paths with the learned potential PET-MAD and D3(BJ) (207 atoms): 12,018 s on 16 vCPUs (AMD EPYC).", "r²SCAN+rVV10 relaxation, with the learned potential PET-MAD choosing the steps, 12 runs (192 to 207 atoms): 77 to 413 s each on 16 vCPUs (AMD EPYC, Intel Xeon).", "r²SCAN+rVV10 single point, with a search for lower electronic states, 15 runs (192 to 207 atoms): 75 to 231 s each on 16 vCPUs (AMD EPYC, Intel Xeon).", "r²SCAN+rVV10 relaxation of a molecule in the DFT code, with the learned potential PET-MAD choosing the steps, 3 runs (2 to 15 atoms): 15 to 44 s each on 8 vCPUs (AMD EPYC).", "r²SCAN+rVV10 single point of a molecule in the DFT code, with a search for lower electronic states, 4 runs (2 to 15 atoms): 14 to 38 s each on 8 vCPUs (AMD EPYC).", "r²SCAN+rVV10 search for saddles and their ends in the DFT code, with the learned potential PET-MAD choosing the steps (207 atoms): 2,159 s on 16 vCPUs (AMD EPYC).", "rev-vdW-DF2 single point of a molecule in the DFT code, with a search for lower electronic states, 3 runs (2 to 15 atoms): 14 to 22 s each on 8 vCPUs (AMD EPYC).", "RPBE single point of a molecule in the DFT code, with a search for lower electronic states, 3 runs (2 to 15 atoms): 8 to 12 s each on 8 vCPUs (AMD EPYC).", "HSE06-D3(BJ) single point of a molecule in the DFT code, with a search for lower electronic states, 2 runs (15 atoms): 17 to 19 s each on one H200.", "ωB97M-V single point of a molecule in the DFT code, with a search for lower electronic states, 2 runs (15 atoms): 18 to 22 s each on one H200.", "HSE06-D3(BJ) single point of a molecule in the DFT code, with a search for lower electronic states, 2 runs (2 atoms): 13 to 19 s each on 8 vCPUs (AMD EPYC).", "ωB97M-V single point of a molecule in the DFT code, with a search for lower electronic states, 2 runs (2 atoms): 36 to 66 s each on 8 vCPUs (AMD EPYC).", "rev-vdW-DF2 single point, with a search for lower electronic states, 4 runs (192 to 207 atoms): 48 to 134 s each on 16 vCPUs (AMD EPYC, Intel Xeon).", "RPBE single point, with a search for lower electronic states, 4 runs (192 to 207 atoms): 39 to 130 s each on 16 vCPUs (AMD EPYC, Intel Xeon).", "HSE06-D3(BJ) single point, with a search for lower electronic states, 2 runs (192 to 207 atoms): 21 to 30 s each on one H100.", "ωB97M-V single point, with a search for lower electronic states, 3 runs (192 to 205 atoms): 36 to 66 s each on one H200.", "rev-vdW-DF2 single points on 4 structures in the DFT code, with a search for lower electronic states (207 atoms): 329 s on 16 vCPUs (AMD EPYC).", "RPBE single points on 4 structures in the DFT code, with a search for lower electronic states (207 atoms): 323 s on 16 vCPUs (AMD EPYC).", "HSE06-D3(BJ) single points on 4 structures in the DFT code, with a search for lower electronic states (207 atoms): 86 s on one H200.", "ωB97M-V single points on 4 structures in the DFT code, with a search for lower electronic states (207 atoms): 213 s on one H100.", "r²SCAN+rVV10 force constants by finite differences in the DFT code, 5 runs (192 to 207 atoms): 500 to 2,148 s each on 16 vCPUs (AMD EPYC, Intel Xeon).", "r²SCAN+rVV10 force constants by finite differences in the DFT code, 2 runs (2 to 15 atoms): 41 to 98 s each on 8 vCPUs (AMD EPYC).", "search for bound states with the learned potential PET-MAD and D3(BJ) (207 atoms): 856 s on 16 vCPUs (AMD EPYC).", "ωB97M-V single point, with a search for lower electronic states (207 atoms): 58 s on one H100.", "HSE06-D3(BJ) single point, with a search for lower electronic states, 2 runs (192 to 205 atoms): 16 to 21 s each on one H200.", "search for low forms with the learned potential PET-MAD and D3(BJ) (205 atoms): 3,557 s on 16 vCPUs (Intel Xeon).", "r²SCAN+rVV10 relaxation of a molecule in the DFT code, with the learned potential OrbMol-v2 choosing the steps, 2 runs (2 to 15 atoms): 12 to 27 s each on 16 vCPUs (AMD EPYC).", "r²SCAN+rVV10 single point of a molecule in the DFT code, with a search for lower electronic states (15 atoms): 29 s on 16 vCPUs (AMD EPYC).", "rev-vdW-DF2 single point of a molecule in the DFT code, with a search for lower electronic states (15 atoms): 20 s on 16 vCPUs (AMD EPYC).", "RPBE single point of a molecule in the DFT code, with a search for lower electronic states (15 atoms): 13 s on 16 vCPUs (AMD EPYC)."]}